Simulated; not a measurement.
{"formula": "BiFeO4", "space_group": "I4_1/a", "property": "magnetic ground state among collinear orders", "method": {"name": "r²SCAN+U (U = 2.5 eV on Fe)", "program": "dft", "known_error": "On oxides and halides with a U in our tests, it told rightly whether a magnet has a net moment or is an antiferromagnet in 158 of 184, missed measured ordered moments by 0.3 μB on average, and gave an order to 10 of 11 that really have none. Its competing phases and elements may have used one too. Put on one zero, their energies agreed within 0.13 meV per atom in nine of ten, but about one magnetic run in fifty ended in another state."}, "notes": ["The moments are spins alone, and a site's is that within a sphere whose radius is about 0.4 of its atom's shortest bond.", "The values with spin–orbit coupling rest on a further run, with no atom moved and the spins started along c. All the others leave it out.", "In our tests on oxides, the gap in r²SCAN with a U missed measured ones by 0.5 eV on average, and was about as often too wide as too narrow."], "caution": "Some of these results are doubtful; see the notes after them.", "structure": {"origin_choice": 2, "cell": {"a": 5.026, "c": 10.91}, "sites": [["Bi", "4a", 0, 0.25, 0.125], ["Fe", "4b", 0, 0.25, 0.625], ["O", "16f", 0.2024, 0.014, 0.2911]], "relaxed_in": "r²SCAN+U (U = 2.5 eV on Fe)", "starting_structure": "a calculated one from the Alexandria database"}, "values": {"magnetic_order": "antiferromagnetic", "kind_of_order_is_decided_in_this_method": true, "net_moment_μB_per_formula_unit": 0.0, "site_moments_μB": {"Fe": [3.83, -3.83], "O": [0.07, -0.07]}, "with_spin_orbit": {"sizes_of_spin_moments_μB": {"Fe": 3.82}}, "without_it_on_the_same_k_points": {"sizes_of_spin_moments_μB": {"Fe": 3.83}}, "list_of_orders": [{"order": "the ground state's order (spins opposed in all of the Fe–Fe pairs at 3.71 Å and none at 5.03 Å)", "energy_meV_per_magnetic_atom": -58}, {"order": "spins opposed in 3/4 of the Fe–Fe pairs at 3.71 Å and half at 5.03 Å", "energy_meV_per_magnetic_atom": -31}, {"order": "spins opposed in half of the Fe–Fe pairs at 3.71 Å and all at 5.03 Å", "energy_meV_per_magnetic_atom": -31}, {"order": "spins opposed in half of the Fe–Fe pairs at 3.71 Å and none at 5.03 Å", "energy_meV_per_magnetic_atom": -28}, {"order": "parallel spins", "energy_meV_per_magnetic_atom": 0}]}, "ground_state": {"method": "r²SCAN+U", "program": "dft", "energy_above_hull_meV_per_atom": 126}, "notes_on_the_results": {"notes": ["By their coarse meshes of k-points, the list's energies can be several meV off.", "Another structure of this formula, one built by analogy with a form of FeSbO₄, in space group Cmmm, lies 85 meV per atom below the crystal.", "Spins are opposed in all of the Fe–Fe pairs at 3.71 Å and in none at 5.03 Å. The spins form alternating (001) layers, 2.7 Å apart.", "This is the lowest state found from seven collinear starts. The list's distances and energies, per Fe, are from rougher runs with fewer k-points, on the structure relaxed from parallel spins. With the two compared states relaxed and with the full k-points, this state lies 60 meV per Fe below parallel spins. The list leaves out further states, from −28 up.", "The electrons with a U may settle in several states, and this is the lowest that a search found in this cell."]}}